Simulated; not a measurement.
{"formula": "Mg4NiZn3", "space_group": "P4/mmm", "property": "orbital make-up of the electronic states", "method": {"name": "r²SCAN, with Löwdin's projections of the states", "program": "our DFT code", "known_error": "In our tests on 61 crystals, our DFT code and VASP agreed within 0.05 eV on a centre and 1 point on a share nine times in ten, but another choice of orbitals often changes a share by 10 to 60% of itself, and typically moves a centre by 0.1 eV, or by 0.3 for an early metal's d and 0.7 for a metal's p."}, "notes": ["Our DFT code projects the states on free atoms' orbitals, made orthogonal by Löwdin's method, and our own script averages over energy, so counts and shares are approximate.", "A shell's centre is the mean energy of the middle 80% of its filled states, over all its element's atoms, and its marks are the means around their 10% and 90% points. Its count includes its share of the bonds, so a formally empty shell has one too.", "In our tests against measurement (in arXiv:1505.05245 and arXiv:2007.11150), r²SCAN put the d states of Zn and Cd 1.6 to 3.2 eV too high.", "Energies are from the Fermi level, and states are counted down to −12 eV, or −17 for Zn 3d. A shell may have gaps between its marks, so its centre is a mean and needn't be a level. Weight in a distant band can pull a mark far out, and the centre too.", "Densities of states are of both spins, and are converged to about 5%, except beside narrow peaks and in dips. Those at the Fermi level are averaged over about 0.1 eV, so beside a steep edge they take in its tail."], "caution": "Some of these results are doubtful; see the notes after them.", "structure": {"cell": {"a": 3.156, "c": 13.117}, "sites": [["Mg", "2g", 0, 0, 0.1087], ["Mg", "2g", 0, 0, 0.3679], ["Ni", "1c", 0.5, 0.5, 0], ["Zn", "1d", 0.5, 0.5, 0.5], ["Zn", "2h", 0.5, 0.5, 0.2345]], "relaxed_in": "r²SCAN", "starting_structure": "a guess, made by putting other elements into a known structure and scaling its cell"}, "values": {"filled_shells": {"Ni 3d": {"electrons_per_atom": 9.1, "centre_eV": -1.57, "lower_mark_eV": -2.4, "upper_mark_eV": -0.9}, "Zn 3d": {"electrons_per_atom": 10.0, "centre_eV": -7.71, "lower_mark_eV": -7.9, "upper_mark_eV": -7.5}}, "states_at_the_fermi_level_per_eV_per_atom": 0.33, "mean_states_per_eV_per_atom_in_ranges_from_the_fermi_level": {"−1.5 to 0 eV": 0.64, "−0.3 to 0 eV": 0.33, "0 to 0.3 eV": 0.32, "0 to 1.5 eV": 0.3}, "shares_at_the_fermi_level_percent": {"Ni 3d": 22, "the rest": 78}, "states_at_the_fermi_level_per_eV_per_atom_of_its_element": {"Ni 3d": 0.59, "Zn 3d": 0.004}}, "ground_state": {"method": "r²SCAN", "program": "our DFT code", "energy_above_hull_meV_per_atom": 104, "magnetic_order": "none"}, "notes_on_the_results": {"notes": ["Within 1.5 eV of the Fermi level the density of states, per eV and atom and averaged over about 0.1 eV, is highest (1.44) at −1.30 eV. It stays above half of that from −2.12 to −1.07 eV, which reaches beyond those 1.5 eV. Within 1.5 eV of the Fermi level it is lowest (0.26) at +0.70 eV.", "The rest of the states lies in shells that aren't named, such as most elements' outer s, or in no orbital, as between the atoms. At the Fermi level it is so large that the named shells are a poor description. Most metals' empty p shells aren't projected on, so their neighbours' counts and shares take in part of that weight."]}, "run_times": {"this_property": ["Our DFT code, r²SCAN single point with density of states (8 atoms, 363 k-points, 2,205-point k-mesh for the density of states): 11 s on 16 vCPUs (AMD EPYC)."]}}